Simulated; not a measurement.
{"formula": "Ga2Te2Se", "space_group": "Cc", "property": "relaxed structure and formation energy", "method": {"name": "r²SCAN+rVV10", "program": "dft"}, "notes": ["A learned potential took the relaxation's first steps, and DFT finished it. No distortion of lower symmetry was looked for, except any that an order of spins or orbitals brings, so the crystal may be unstable against one.", "The values with spin–orbit coupling rest on a further run, with no atom moved. All the others leave it out.", "The hull is built from a list of measured and predicted phases of these elements, in the same method. Most of those were relaxed by a learned potential and then loosely by DFT, which in a few left the potential's cell as it was.", "A label such as Ga1 counts that element's sites, in the structure's order.", "The formation energy is relative to α-Ga, trigonal Te and trigonal Se.", "Without spin–orbit coupling, a narrow gap in r²SCAN+rVV10 of a compound of Sb, Te, Hg or Tl can be too wide as well as too narrow."], "values": {"formation_energy_eV_per_atom": -0.461, "energy_above_hull_meV_per_atom": 30, "cohesive_energy_eV_per_atom": 3.22, "band_gap_eV": 1.04, "gap_is_direct": false, "least_direct_gap_eV": 1.06, "density_g_per_cm3": 5.36, "volume_Å3_per_atom": 29.36, "magnetic_order": "none", "formation_energy_with_spin_orbit_eV_per_atom": -0.456, "band_gap_with_spin_orbit_eV": 0.96, "least_direct_gap_with_spin_orbit_eV": 0.96, "dimensions_of_bonding": 3, "is_polar": true, "nearest_neighbours_Å": {"Ga–Se": 2.46, "Ga–Te": 2.54}, "neighbours": {"Ga1": "2 Se at 2.48 and 2.49 Å and 2 Te at 2.55 and 2.67 Å [GaSe₂Te₂ tetrahedron, angles 100 to 123°]", "Ga2": "1 Se at 2.46 Å and 3 Te (1 at 2.54, 1 at 2.63 and 1 at 2.66 Å) [GaSeTe₃ tetrahedron, angles 99 to 117°]", "Te1": "3 Ga (1 at 2.63, 1 at 2.66 and 1 at 2.67 Å)", "Te2": "2 Ga at 2.54 and 2.55 Å (103° apart)", "Se": "3 Ga (1 at 2.46, 1 at 2.48 and 1 at 2.49 Å)"}, "shortest_distances_of_other_pairs_Å": {"Ga–Ga": 3.91}, "lowest_mixture_of_other_formulas": [{"formula": "Ga2Te3", "space_group": "Cc", "share_of_atoms": 0.5, "formation_energy_eV_per_atom": -0.382, "structure_is_from": "the Materials Project"}, {"formula": "Ga2TeSe2", "space_group": "I4_1md", "share_of_atoms": 0.5, "formation_energy_eV_per_atom": -0.6, "structure_is_from": "the Materials Project"}], "energy_above_that_mixture_meV_per_atom": 30}, "measured": ["Measured on Ga2SeTe2 (defect zincblende, vacancies without long-range order, F-43m): band gap 1.27 eV (optical transmission and reflectance).", "Measured on Ga2SeTe2 (defect zincblende with ordered vacancy planes, F-43m): band gap 1.22 eV (optical transmission and reflectance)."], "structure": {"cell": {"a": 12.217, "b": 7.265, "c": 7.649, "beta": 120.12}, "sites": [["Ga", "4a", 0, 0.0576, 0], ["Ga", "4a", 0.1741, 0.4068, 0.5036], ["Te", "4a", 0.0266, 0.4117, 0.1082], ["Te", "4a", 0.2167, 0.0955, 0.6778], ["Se", "4a", 0.3695, 0.4128, 0.1265]], "relaxed_in": "r²SCAN+rVV10", "before_relaxation": {"source": "a calculated one from the Open Quantum Materials Database", "space_group": "Cc", "cell": {"a": 12.376, "b": 7.312, "c": 7.793, "beta": 120.41}, "sites": [["Ga", "4a", 0, 0.061, 0], ["Ga", "4a", 0.1753, 0.4063, 0.5042], ["Te", "4a", 0.0256, 0.4182, 0.1087], ["Te", "4a", 0.2195, 0.0875, 0.6667], ["Se", "4a", 0.37, 0.4091, 0.1246]]}}, "notes_on_the_results": {"notes": ["Through its 2 Te and 2 Se, Ga1 shares corners with 7 Ga (Ga–Se/Te–Ga 103 to 112°). Through its 3 Te and 1 Se, Ga2 shares corners with 7 Ga (Ga–Te/Se–Ga 100 to 112°).", "Another structure of this formula, one from OQMD in space group Cc too but with its atoms arranged differently, lies 15 meV per atom below the crystal. That structure has a formation energy of −0.476 eV per atom and 29.5 Å³ per atom, and is listed with 10 atoms in its primitive cell. On its own mesh of k-points, that structure's gap is 1.4 eV in r²SCAN+rVV10.", "No moments survive from a start with parallel spins.", "The band gap is indirect, from a point near k = (0, 0.22, 0) to Γ. At their nearest, the two edges' k-points lie 0.19 Å⁻¹ apart. The least direct gap lies at Γ. Here k is in the reciprocal axes of the conventional cell."], "on_the_method": {"known_error": "On compounds with a large volume per atom in our tests, it missed measured formation enthalpies by 0.06 eV per atom and volumes by 1.7% on average. Its competing phases and elements may have used any of our builds. Put on one zero, their energies agreed within 0.13 meV per atom in nine of ten, but about one magnetic run in fifty ended in another state."}}, "run_times": {"relaxation_and_ground_state": ["The learned potential PET-MAD, first guess at the structure, which DFT may not use (10 atoms): 13 s on 4 vCPUs (AMD EPYC).", "r²SCAN+rVV10 single point, 2 runs (10 atoms): 12 s (24 k-points) and 23 s (36 k-points, spin-polarised) on 4 vCPUs (AMD EPYC).", "r²SCAN+rVV10 single point (10 atoms, 135 k-points): 16 s on 16 vCPUs (AMD EPYC).", "r²SCAN+rVV10 relaxation (10 atoms, 4×4×4 k-mesh, 7 steps): 20 s on 16 vCPUs (AMD EPYC).", "r²SCAN+rVV10 single point with band energies (10 atoms, 36 k-points, bands at 78 k-points): 13 s on 16 vCPUs (AMD EPYC).", "r²SCAN+rVV10 single point with band energies (10 atoms, 36 k-points, bands at 14 k-points): 18 s on 4 vCPUs (AMD EPYC).", "r²SCAN+rVV10+SOC single point with band energies (10 atoms, 24 k-points, bands at 12 k-points): 16 s on 16 vCPUs (AMD EPYC).", "Together these used 22 vCPU-minutes."]}}